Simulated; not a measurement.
{"formula": "Cs2Ce(AsO4)2", "space_group": "I4_1/amd", "property": "spin–orbit splittings at the band edges", "method": {"name": "r²SCAN with spin–orbit coupling", "program": "dft", "known_error": "In our tests on 11 semiconductors with no atom heavier than tellurium, r²SCAN's split-off energies were typically 5% under the measured ones (in Carrier and Wei, arXiv:cond-mat/0403409), while its gaps are usually too narrow, and its spin splittings have had only one test against measurement (Sakano et al., arXiv:1205.3005)."}, "notes": ["The bands, and so the gap, were made self-consistent with spin–orbit coupling, with no atom moved.", "The crystal has an inversion, which with time reversal keeps every level twofold, so no band's spins are split.", "Coordinates of k are in the reciprocal axes of the conventional cell.", "The remaining notes are on the crystal's structure and ground state.", "The gap in r²SCAN is typically 20 to 30% too narrow, by our tests."], "values": {"r²SCAN_gap_without_the_coupling_eV": 1.76, "r²SCAN_gap_with_the_coupling_eV": 1.62, "valence_top_at": "zone-boundary point k = (0.5, 0, 0.5)", "conduction_bottom_at": "Γ", "valence_spin_splitting_meV": 0, "valence_spin_splitting_coefficient_α_eV_Å": 0, "conduction_spin_splitting_meV": 0, "conduction_spin_splitting_coefficient_α_eV_Å": 0}, "structure": {"origin_choice": 2, "cell": {"a": 7.29, "c": 18.385}, "sites": [["Cs", "8c", 0, 0, 0], ["Ce", "4b", 0, 0.25, 0.375], ["As", "8e", 0, 0.25, 0.2008], ["O", "16h", 0, 0.0638, 0.6041], ["O", "16h", 0, 0.0719, 0.2594]], "relaxed_in": "r²SCAN", "starting_structure": "a guess, made by putting other elements into another crystal's structure, and relaxing or resizing it with learned potentials"}, "ground_state": {"method": "r²SCAN", "program": "dft", "energy_above_hull_meV_per_atom": 0, "magnetic_order": "none"}, "notes_on_the_results": {"notes": ["Without the coupling, neither edge is a threefold level that lies clear of the other bands, so no split-off energy is given."]}, "run_times": {"this_property": ["r²SCAN+SOC single point with band energies (26 atoms, 32 k-points, with a search for the band edges over many further k-points): 52 s on 16 vCPUs (Intel Xeon)."]}}